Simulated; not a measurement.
{"formula": "LaNiIr2", "space_group": "R-3m", "property": "orbital make-up of the electronic states", "method": {"name": "r²SCAN, with Löwdin's projections of the states", "program": "our DFT code", "known_error": "In our tests on 61 crystals, our DFT code and VASP agreed within 0.05 eV on a centre and 1 point on a share nine times in ten, but another choice of orbitals often changes a share by 10 to 60% of itself, and typically moves a centre by 0.1 eV, or by 0.3 for an early metal's d and 0.7 for a metal's p."}, "notes": ["Our DFT code projects the states on free atoms' orbitals, made orthogonal by Löwdin's method, and our own script averages over energy, so counts and shares are approximate.", "A shell's centre is the mean energy of the middle 80% of its filled states, over all its element's atoms, and its marks are the means around their 10% and 90% points. Its count includes its share of the bonds, so a formally empty shell has one too.", "Energies are from the Fermi level, and states are counted down to −12 eV, or −17 for La 5d. A shell may have gaps between its marks, so its centre is a mean and needn't be a level. Weight in a distant band can pull a mark far out, and the centre too.", "Densities of states are of both spins, and are converged to about 5%, except beside narrow peaks and in dips. Those at the Fermi level are averaged over about 0.1 eV, so beside a steep edge they take in its tail.", "The rest of the states lies in shells that aren't named, such as most elements' outer s, or in no orbital, as between the atoms. Most metals' empty p shells aren't projected on, so their neighbours' counts and shares take in part of that weight.", "The d shell of La is wide enough to take in part of the neighbours' states, so its weight in the filled states and at the Fermi level can be too high.", "The f shell of La is empty in the free atom, so its count is mixed in from other states, and its weight in the filled states and at the Fermi level depends much on the projection.", "These states are calculated without spin–orbit coupling, which would split Ir 5d."], "values": {"filled_shells": {"La 5d": {"electrons_per_atom": 2.3, "centre_eV": -2.97, "lower_mark_eV": -5.6, "upper_mark_eV": -0.8}, "La 4f": {"electrons_per_atom": 0.3, "centre_eV": -1.92, "lower_mark_eV": -4.3, "upper_mark_eV": -0.4}, "Ni 3d": {"electrons_per_atom": 8.8, "centre_eV": -1.79, "lower_mark_eV": -3.8, "upper_mark_eV": -0.7}, "Ir 5d": {"electrons_per_atom": 7.9, "centre_eV": -2.9, "lower_mark_eV": -5.1, "upper_mark_eV": -0.7}}, "states_at_the_fermi_level_per_eV_per_atom": 0.65, "mean_states_per_eV_per_atom_in_ranges_from_the_fermi_level": {"−1.5 to 0 eV": 1.49, "−0.3 to 0 eV": 0.81, "0 to 0.3 eV": 0.47, "0 to 1.5 eV": 0.64}, "shares_at_the_fermi_level_percent": {"Ir 5d": 60, "Ni 3d": 23, "La 5d": 8, "La 4f": 2, "the rest": 7}, "states_at_the_fermi_level_per_eV_per_atom_of_its_element": {"La 5d": 0.2, "La 4f": 0.049, "Ni 3d": 0.59, "Ir 5d": 0.78}}, "structure": {"cell": {"a": 5.355, "c": 25.125}, "sites": [["La", "3a", 0, 0, 0], ["La", "6c", 0, 0, 0.1401], ["Ni", "3b", 0, 0, 0.5], ["Ni", "6c", 0, 0, 0.3326], ["Ir", "18h", 0.1663, 0.8337, 0.4128]], "relaxed_in": "r²SCAN", "starting_structure": "a calculated one from the Alexandria database"}, "ground_state": {"method": "r²SCAN", "program": "our DFT code", "energy_above_hull_meV_per_atom": 10, "magnetic_order": "none"}, "notes_on_the_results": {"notes": ["Within 1.5 eV of the Fermi level the density of states, per eV and atom and averaged over about 0.1 eV, is highest (2.55) at −1.10 eV. It stays above half of that from −2.33 to −0.68 eV, which reaches beyond those 1.5 eV. Within 1.5 eV of the Fermi level it is lowest (0.43) at +0.25 eV."]}, "run_times": {"this_property": ["Our DFT code, r²SCAN single point with density of states (12 atoms, 8×8×8 k-mesh, 15×15×15 k-mesh for the density of states): 58 s on 16 vCPUs (AMD EPYC)."]}}